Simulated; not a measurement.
{"formula": "Rb2GeBr2Cl4", "space_group": "I4/mmm", "property": "relaxed structure and formation energy", "method": {"name": "r²SCAN+rVV10", "program": "dft"}, "notes": ["A learned potential took the relaxation's first steps, and DFT finished it. No distortion of lower symmetry was looked for, except any that an order of spins or orbitals brings, so the crystal may be unstable against one.", "The hull is built from a list of measured and predicted phases of these elements, in the same method. Most of those were relaxed by a learned potential and then loosely by DFT, which in a few left the potential's cell as it was.", "The formation energy is relative to bcc Rb, diamond Ge, solid Br₂ and Cl₂ molecules.", "Our list of phases has no other structure of this formula, so none was compared.", "The gap of a halide in r²SCAN+rVV10 is typically 25 to 35% too narrow, by our tests."], "structure": {"cell": {"a": 7.117, "c": 9.954}, "sites": [["Rb", "4d", 0, 0.5, 0.25], ["Ge", "2a", 0, 0, 0], ["Br", "4e", 0, 0, 0.2485], ["Cl", "8h", 0.23, 0.23, 0]], "relaxed_in": "r²SCAN+rVV10", "before_relaxation": {"source": "a calculated one from the Alexandria database", "space_group": "I4/mmm", "cell": {"a": 7.418, "c": 10.316}, "sites": [["Rb", "4d", 0, 0.5, 0.25], ["Ge", "2a", 0, 0, 0], ["Br", "4e", 0, 0, 0.2432], ["Cl", "8h", 0.2232, 0.2232, 0]]}}, "values": {"formation_energy_eV_per_atom": -1.552, "energy_above_hull_meV_per_atom": 6, "cohesive_energy_eV_per_atom": 3.1, "band_gap_eV": 1.66, "gap_is_direct": true, "least_direct_gap_eV": 1.66, "density_g_per_cm3": 3.59, "volume_Å3_per_atom": 28.01, "magnetic_order": "none", "dimensions_of_bonding": 3, "is_polar": false, "nearest_neighbours_Å": {"Ge–Cl": 2.32, "Ge–Br": 2.47, "Rb–Cl": 3.54}, "neighbours": {"Rb": "8 Cl at 3.54 Å and 4 Br at 3.56 Å [RbCl₈Br₄ cuboctahedron]", "Ge": "4 Cl at 2.32 Å and 2 Br at 2.47 Å [GeCl₄Br₂ octahedron]", "Br": "1 Ge at 2.47 Å and 4 Rb at 3.56 Å", "Cl": "1 Ge at 2.32 Å and 4 Rb at 3.54 Å"}, "lowest_mixture_of_other_formulas": [{"formula": "Rb2GeCl6", "space_group": "Fm-3m", "share_of_atoms": 0.667, "formation_energy_eV_per_atom": -1.708, "structure_is_by_analogy": true}, {"formula": "Rb2GeBr6", "space_group": "Fm-3m", "share_of_atoms": 0.333, "formation_energy_eV_per_atom": -1.258, "structure_is_by_analogy": true}], "energy_above_that_mixture_meV_per_atom": 6}, "notes_on_the_results": {"notes": ["No moments survive from a start with parallel spins.", "The band gap is direct, at Γ."], "on_the_method": {"known_error": "On compounds with a large volume per atom in our tests, it missed measured formation enthalpies by 0.06 eV per atom and volumes by 1.7% on average. Its competing phases and elements may have used any of our builds. Put on one zero, their energies agreed within 0.13 meV per atom in nine of ten, but about one magnetic run in fifty ended in another state."}}, "run_times": {"relaxation_and_ground_state": ["The learned potential PET-MAD, first guess at the structure, which DFT may not use (9 atoms): 14 s on 4 vCPUs (AMD EPYC).", "r²SCAN+rVV10 single point, 2 runs (9 atoms): 12 s (144 k-points) and 15 s (75 k-points, spin-polarised) on 4 vCPUs (Intel Xeon).", "r²SCAN+rVV10 relaxation (9 atoms, 75 k-points, 5 steps): 13 s on 4 vCPUs (Intel Xeon).", "r²SCAN+rVV10 single point with band energies, 2 runs (9 atoms, 75 k-points): 7 s (bands at 10 k-points) and 11 s (bands at 37 k-points) on 4 vCPUs (Intel Xeon).", "Together these used 4.8 vCPU-minutes."]}}